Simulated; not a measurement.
{"formula": "Na3Be2F8", "space_group": "R-3m", "property": "band gap", "method": {"name": "HSE06, without phonons or spin–orbit coupling", "program": "dft", "known_error": "In our tests HSE06 and r²SCAN disagreed on which magnets are half-metals, as on Co₂MnSi and Co₂FeSi, and we have no test of one spin's gap against measurement."}, "notes": ["HSE06 exaggerates a metal's splitting of the spins, and can make a half-metal of one that really has no such gap, or no moments.", "The calculation keeps the crystal's symmetry, so it could miss a gap that needs orbitals or charges to order, or atoms to pair.", "The remaining notes are on the crystal's structure and ground state.", "r²SCAN can give a metal moments that are too large, or that the real one lacks, and can choose the wrong order."], "caution": "The crystal's structure or ground state is in some doubt; see the notes after the results.", "structure": {"cell": {"a": 5.241, "c": 17.958}, "sites": [["Na", "3a", 0, 0, 0], ["Na", "6c", 0, 0, 0.1967], ["Be", "6c", 0, 0, 0.4049], ["F", "6c", 0, 0, 0.3192], ["F", "18h", 0.1606, 0.8394, 0.5674]], "relaxed_in": "r²SCAN", "starting_structure": "a calculated one from the Alexandria database"}, "values": {"band_gap_eV": 0.0, "gap_of_one_spin_eV": 9.9, "sizes_of_the_largest_moments_within_atomic_spheres_μB": {"F": 0.12}}, "ground_state": {"method": "r²SCAN", "program": "dft", "energy_above_hull_meV_per_atom": 73, "band_gap_eV": 0.0, "magnetic_order": "ferromagnetic", "kind_of_order_is_decided_in_this_method": false}, "notes_on_the_results": {"notes": ["The bands touch, cross or nearly do, so any gap is under 0.05 eV.", "The band edges aren't followed once the gap has closed, so how far the bands overlap or have crossed is unknown.", "It is a half-metal in HSE06: the majority spin has a gap of 9.90 eV, with the Fermi level about 0.5 eV above the gap's lower edge.", "In r²SCAN it is a half-metal too.", "The remaining notes are on the crystal's structure and ground state.", "The crystal's carriers and moments are those of holes in its anions' p bands. A functional without exact exchange spreads such holes too far, and so can a hybrid on the same symmetric structure. A real crystal would probably trap them, on single anions or in bonds between two, and not be a magnetic metal."]}, "run_times": {"this_property": ["HSE06 single point with band energies (13 atoms, 100 k-points, bands at 6 k-points, spin-polarised): 68 s on 16 vCPUs (Intel Xeon)."]}}